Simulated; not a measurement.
{"formula": "Zr4NiGe", "space_group": "P4/mcc", "property": "Bader charges", "method": {"name": "r²SCAN, with Bader's analysis of the density", "program": "our DFT code", "known_error": "In our tests on over 100 crystals, our DFT code's and VASP's mean charges of an element differed by 0.01 e in the median, and by about 0.3 e at most, in perchlorates, where our DFT code's match a calculation with all the electrons."}, "notes": ["A Bader charge is not an oxidation state: in a salt it's usually smaller, and in an alloy it also counts how the atoms share the space.", "Our own script averages the atoms' charges, and gives any maximum of the density on a bond between two like atoms of a non-metal or metalloid to those atoms.", "Electrons between the atoms, as in an electride, count as an atom's unless the density has a maximum there."], "caution": "The crystal's structure or ground state is in some doubt; see the notes after the results.", "values": {"mean_charges_e": {"Zr": 0.79, "Ni": -1.63, "Ge": -1.55}, "mean_basin_volumes_Å3": {"Zr": 18.6, "Ni": 19.2, "Ge": 22.2}}, "structure": {"cell": {"a": 6.574, "c": 5.372}, "sites": [["Zr", "8m", 0.1529, 0.3333, 0], ["Ni", "2a", 0, 0, 0.25], ["Ge", "2c", 0.5, 0.5, 0.25]], "relaxed_in": "r²SCAN", "starting_structure": "a calculated one from the Alexandria database"}, "ground_state": {"method": "r²SCAN", "program": "our DFT code", "energy_above_hull_meV_per_atom": 44, "magnetic_order": "ferromagnetic", "kind_of_order_is_decided_in_this_method": false}, "notes_on_the_results": {"notes": ["The remaining notes are on the crystal's structure and ground state.", "DFT often gives a metal weak moments that the real one lacks, so this one's may not be real."]}, "run_times": {"this_property": ["Our DFT code, r²SCAN single point with Bader charges (12 atoms, 384 k-points, spin-polarised): 49 s on 16 vCPUs (Intel Xeon)."]}}